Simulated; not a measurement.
{"material": "amorphous In₇₇Zn₁₃Ge₁₀ oxide", "nominal_atomic_percent": {"Ge": 4.02, "In": 30.99, "O": 59.76, "Zn": 5.23}, "how_its_cells_were_made": "The learned potential PET-MAD-S 1.6 cooled 6 melts of about 99 atoms (starting temperature 3100 to 3500 K) at 67 to 230 K/ps, with its pressure corrected to DFT's, to 45% of their starting temperature, and then to 300 K in a few ps. VASP, in r²SCAN+rVV10 without spin, then relaxed each glass's atoms and volume at 0 K. Springs kept the hot anions from pairing. So fast a quench leaves more disorder than a real glass has, and the composition may really crystallise or unmix.", "cell": "Number 2 of 6. One cell's values scatter about the glass's.", "atoms_in_the_cell": {"Ge": 4, "In": 30, "O": 58, "Zn": 5}, "structure": {"method": "A learned potential's quench, last relaxed in r²SCAN+rVV10 by our DFT code.", "cubic_cell_side_angstrom": 10.913, "positions_angstrom": {"Ge": [[4.25, 5.39, 7.47], [9.89, 1.51, 4.34], [0.61, 8.24, 1.91], [1.76, 1.26, 9.69]], "In": [[6.37, 2.67, 8.15], [6.45, 6.73, 3.39], [0.07, 2.6, 7.34], [5.13, 7.83, 0.42], [7.93, 4.15, 5.6], [7.71, 2.08, 1.76], [6.39, 4.77, 0.09], [4.62, 1.72, 0.94], [9.25, 4.84, 2.83], [6.58, 7.44, 8.55], [10.56, 3.39, 10.79], [10.09, 8.28, 9.32], [1.89, 4.93, 2.18], [8.52, 7.4, 6.07], [3.48, 0.57, 6.51], [0.78, 9.03, 6.56], [10.25, 0.03, 1.17], [5.01, 3.38, 4.32], [0.88, 5.9, 7.56], [3.08, 6.18, 4.58], [9.29, 0.4, 9.11], [8.82, 9.43, 3.77], [7.03, 0.3, 6.37], [2.24, 7.32, 10.03], [2.04, 0.32, 3.66], [5.2, 8.62, 5.9], [4.68, 10.28, 9.1], [3.25, 4.28, 10.01], [5.72, 10.77, 3.06], [8.84, 5.16, 8.54]], "O": [[3.51, 0.73, 10.25], [9.38, 1.75, 0.48], [3.79, 4.71, 3.11], [6.19, 9.1, 9.89], [5.23, 0.93, 7.76], [7.9, 1.21, 7.96], [5.81, 2.01, 2.84], [3.24, 1.94, 4.85], [4.71, 3.63, 0.38], [0.01, 4.22, 1.72], [0.29, 1.96, 5.39], [1.77, 9.49, 2.3], [0.03, 0.81, 3.06], [2.0, 10.31, 5.46], [9.21, 3.62, 7.11], [6.3, 6.45, 1.38], [8.67, 6.84, 2.55], [8.87, 2.81, 3.74], [3.96, 4.74, 5.87], [7.05, 8.96, 7.06], [2.83, 5.78, 8.54], [1.06, 0.04, 10.81], [6.45, 1.03, 0.27], [3.5, 8.86, 10.57], [4.67, 3.95, 8.39], [10.81, 1.82, 9.22], [7.4, 5.9, 7.12], [1.03, 6.87, 2.85], [5.44, 10.62, 5.1], [10.16, 8.43, 5.11], [10.74, 4.9, 9.4], [4.93, 6.96, 7.22], [7.44, 3.89, 9.44], [3.89, 9.54, 7.32], [1.34, 4.84, 4.26], [8.84, 0.28, 5.08], [1.48, 4.01, 7.05], [2.01, 1.19, 7.95], [9.33, 5.61, 4.85], [6.62, 4.8, 4.11], [8.38, 7.01, 9.86], [5.37, 6.29, 9.85], [3.64, 0.39, 2.25], [1.85, 2.84, 10.57], [9.89, 6.85, 7.59], [5.95, 9.19, 1.79], [9.04, 9.87, 10.57], [7.26, 8.27, 4.54], [1.6, 7.09, 5.87], [2.68, 5.79, 0.44], [0.46, 7.86, 0.19], [10.02, 9.11, 2.13], [10.22, 9.85, 7.91], [8.0, 4.1, 1.3], [1.14, 7.94, 8.45], [7.96, 10.91, 2.44], [6.44, 2.65, 5.96], [4.6, 7.53, 4.22]], "Zn": [[0.13, 6.52, 4.61], [1.99, 3.38, 5.28], [8.28, 7.04, 0.8], [2.73, 10.24, 0.78], [7.2, 10.13, 0.47]]}}, "density": {"method": "The volume that VASP's r²SCAN+rVV10 gave after the learned potential's quench.", "known_error": "It was 4% from the measured density (root mean square) in 45 oxide glasses and dense films.", "g_per_cm3": 6.38}, "thermal_conductivity": {"method": "Calculated by the harmonic theory of Allen and Feldman, in r²SCAN+rVV10 without spin, by our plane-wave PAW DFT code. That relaxed the cell's atoms again at its volume, to 0.003 eV/Å, and found its force constants by perturbation theory, at 500 eV and Γ. They were interpolated to 4×4×4 wavevectors, with the long-ranged forces of the Born charges. A mode's diffusivity sums its couplings to the others by the heat flux, and we gave that sum's delta function a Gaussian's standard deviation of 1 meV, which is four spacings of the lower half of the modes. The modes have Bose–Einstein statistics, and the structure is frozen at every temperature. Anharmonicity, the long free paths of sound waves, any electrons' heat and a film's interfaces are left out.", "known_error": "It usually reads low, and it failed its check on films. For about 55 bulk oxide glasses at room temperature, it gave a median 0.8 of the measured value, and 0.65 to 1.1 for eight in ten. About a quarter of those were measured as diffusivities, which we multiplied by our own heat capacities. For 19 oxide and nitride films the median was 0.8 too, but that range was 0.5 to 1.6, and it predicted the changes between one laboratory's films no better than assuming none. In–Zn and In–Ga–Zn oxides read 0.45 to 0.75, and no oxide of Hf or Zr could be checked. Other temperatures are nearly unchecked, and the cold values can be much lower still, as Si₃N₄'s was at 100 K.", "at_300_k_w_per_m_k": 0.702, "along_x_y_and_z_at_300_k_w_per_m_k": [0.668, 0.692, 0.745], "by_temperature_w_per_m_k": {"100 K": 0.416, "150 K": 0.535, "200 K": 0.613, "250 K": 0.666, "300 K": 0.702, "400 K": 0.744, "500 K": 0.767, "600 K": 0.78}}, "dielectric_response": {"method": "Perturbation theory in r²SCAN+rVV10 by our DFT code, on a shifted 2×2×2 mesh, with the ions' part from the harmonic modes at Γ. One soft mode can dominate that part in a cell.", "known_error": "These weren't themselves checked against measurements. In 356 oxide cells both constants were a median 2% above those of a method in VASP, whose static constant erred by about 25% against measured oxides. That one was 1.6 to 1.8 times too high for five of nine films with much La or Zr, and only 0.4 to 0.6 of the four highest measured constants, those of Nb₂O₅, SrTa₂O₆, LaLuO₃ and a bismuth borate.", "electronic_dielectric_constant": 4.33, "static_dielectric_constant": 15.5, "mean_born_charges_e": {"Ge": 3.51, "In": 3.24, "O": -2.09, "Zn": 2.08}}, "notes_on_the_results": {"remarks": ["1 of the 6 melts showed Bragg peaks at first, and ended amorphous only when cooled again, faster."]}, "run_times": ["r²SCAN+rVV10 relaxation, perturbation theory with a field and Allen–Feldman sums in our DFT code (97 atoms): 698 s on 16 vCPUs (AMD EPYC)."]}